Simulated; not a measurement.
{"formula": "BaZrSi3O9", "space_group": "P-6c2", "property": "Seebeck coefficient against doping and temperature", "of": {"carriers": "holes"}, "method": {"name": "Boltzmann equation at a constant relaxation time, on r²SCAN's bands with spin–orbit coupling", "program": "The DFT code and BoltzTraP2 26.3.1", "known_error": "In our only tests with gaps over 1 eV in r²SCAN, on three oxides and TiCoSb, whose gaps reach 2.2 eV, it fell short of all 14 measured coefficients, typically by a third. Our checks add no k-points between the lines that a note describes, so a value can occasionally be off by several times what they show, above all where many bands cross near an edge, as in a supercell."}, "notes": ["Each mass is that of one parabolic band with as many holes and the same conductivity or Seebeck coefficient.", "The values without an axis are for grains of all orientations side by side.", "While one sign of carrier conducts, the coefficient depends on how the relaxation time changes with energy, and not on its length. The second set of values has scattering in proportion to the density of states, which in doped crystals missed measurements by more, nearly always falling short, and sometimes had the wrong sign.", "Doping only moves the Fermi level in the static crystal's bands, which is crude at 10²¹ per cm³. Phonon drag and polarons are left out, and whether the crystal can be so doped or so heated isn't calculated.", "The remaining notes are on the crystal's structure and ground state.", "The gap in r²SCAN is typically 20 to 30% too narrow, by our tests."], "caution": "Some of these results are doubtful; see the notes after them.", "structure": {"cell": {"a": 6.785, "c": 10.059}, "sites": [["Ba", "2a", 0, 0, 0], ["Zr", "2c", "1/3", "2/3", 0], ["Si", "6k", 0.4436, 0.054, 0.25], ["O", "6k", 0.4213, 0.2842, 0.25], ["O", "12l", 0.0857, 0.4061, 0.117]], "relaxed_in": "r²SCAN", "starting_structure": "a calculated one from the Materials Project"}, "values": {"net_doping_per_cm3": [1e+18, 1e+19, 1e+20, 1e+21], "seebeck_coefficient_microvolt_per_K": {"300 K": [704, 506, 307, 111], "600 K": [764, 566, 367, 172], "900 K": [797, 598, 400, 202]}, "seebeck_coefficient_with_scattering_by_density_of_states_microvolt_per_K": {"300 K": [702, 503, 305, 104], "600 K": [745, 547, 348, 145], "900 K": [771, 573, 374, 173]}, "seebeck_coefficient_by_axis_microvolt_per_K": {"a": {"300 K": [689, 491, 292, 93], "600 K": [745, 546, 348, 153], "900 K": [783, 584, 386, 190]}, "c": {"300 K": [708, 510, 311, 116], "600 K": [768, 570, 372, 175], "900 K": [800, 601, 403, 205]}}, "conductivity_over_relaxation_time_1e18_per_ohm_m_s": {"300 K": [0.0092, 0.092, 0.91, 8.6], "600 K": [0.0082, 0.082, 0.82, 7.7], "900 K": [0.007, 0.07, 0.7, 6.6]}, "conductivity_over_relaxation_time_by_axis_1e18_per_ohm_m_s": {"a": {"300 K": [0.003, 0.029, 0.29, 2.5], "600 K": [0.0023, 0.023, 0.23, 2.0], "900 K": [0.0018, 0.018, 0.18, 1.6]}, "c": {"300 K": [0.022, 0.22, 2.2, 21], "600 K": [0.02, 0.2, 2.0, 19], "900 K": [0.018, 0.17, 1.7, 17]}}, "fermi_level_below_the_valence_band_top_eV": {"300 K": [-0.16, -0.1, -0.04, 0.05], "600 K": [-0.36, -0.24, -0.12, 0.02], "900 K": [-0.58, -0.4, -0.22, -0.02]}, "conductivity_mass_in_electron_masses": {"300 K": [3.1, 3.1, 3.1, 3.3], "600 K": [3.4, 3.4, 3.5, 3.6], "900 K": [4.0, 4.0, 4.0, 4.3]}, "seebeck_mass_in_electron_masses": {"300 K": [5.1, 5.1, 5.0, 4.1], "600 K": [4.1, 4.1, 4.0, 3.7], "900 K": [3.5, 3.5, 3.5, 3.3]}, "highest_power_factor_over_relaxation_time_1e10_W_per_m_K2_s": {"300 K": 13, "600 K": 23, "900 K": 27}, "doping_at_that_power_factor_per_cm3": {"300 K": 5e+20, "600 K": 1e+21, "900 K": 1e+21}, "seebeck_coefficient_at_that_power_factor_microvolt_per_K": {"300 K": 175, "600 K": 175, "900 K": 202}, "gap_of_these_bands_eV": 5.38}, "ground_state": {"method": "r²SCAN", "program": "dft", "energy_above_hull_meV_per_atom": 0, "magnetic_order": "none"}, "notes_on_the_results": {"notes": ["The bands have a gap of 5.38 eV, against a gap of 5.38 eV without spin–orbit coupling.", "Within 0.3 eV of their top, the valence bands have maxima at K (one valley), at K (2 valleys, in one spin–orbit branch, 0.12 eV lower), at K (2 valleys, in one spin–orbit branch, 0.14 eV lower), at Γ (one valley, in one spin–orbit branch, 0.19 eV lower) and further off at other points. Valleys with a barrier of under 15 meV between them count as one. Where the coupling parts the spins, a valley that is named for a point may lie beside it. Where two bands cross, the interpolation can make the crossing look like a valley.", "The sums count the calculated bands' states within 1.2 eV of the band edges, with BoltzTraP2's limit on the Fermi function's argument (fd._FD_XMAX) set to 60. For the second set, our script finds the mean squared velocity at each energy in bins of 0.005 meV, on up to eight randomly shifted k-meshes.", "BoltzTraP2 interpolated the bands from 171 k-points that symmetry leaves distinct, and misses further points near the edges by about 1 meV. The crystal's lattice planes lie up to 10.1 Å apart, so each k-point near a band edge was put on a line of 16 across the zone, at right angles to those planes. As a check, the sums were repeated with lines of half as many, and with a Fourier series that is smoother from one line to the next, each time with other random shifts. That changes the given tables of Seebeck coefficients and conductivities by 3% or less, with a coefficient's size taken as at least 86 μV/K and at most 500.", "The highest power factor is sought among the dopings of 10¹⁷ to 10²¹ per cm³ that give the coefficient the carriers' own sign, and leave the Fermi level within 0.5 eV of the gap. At 900 K it is still rising at one of those limits."]}, "run_times": {"this_property": ["r²SCAN+SOC single point with band energies, 2 runs (28 atoms, 48 k-points): 24 s (bands at 21 k-points) and 88 s (bands at 83 k-points) on 16 vCPUs (AMD EPYC).", "r²SCAN+SOC single point with band energies (28 atoms, 48 k-points, bands at 97 k-points): 4.6 min on 16 vCPUs (Intel Xeon).", "BoltzTraP2, band interpolation and Boltzmann transport, 3 runs (28 atoms, 40 bands): from 59 s (95 irreducible k-points) to 63 s (171 irreducible k-points) on 4 vCPUs (AMD EPYC), summing to 3.0 min.", "BoltzTraP2, band interpolation and search for valleys (28 atoms, 40 bands, 80 irreducible k-points): 2 s on 4 vCPUs (Intel Xeon).", "Together these used 1.9 vCPU-hours."]}}